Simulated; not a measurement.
{"formula": "NiSi", "space_group": "Pnma", "property": "relaxed structure and ground state", "method": {"name": "BLYP", "program": "dft", "in_general": "The crystal is relaxed with density functional theory in a plane-wave PAW code, using BLYP, a GGA functional, with spin. DFT starts from a learned potential's guess (PET-MAD or PET-OMat) where that lies near the starting structure, and from the starting structure too where the guess goes far. A few collinear magnetic orders are tried wherever a moment survives, and the relaxation keeps the starting symmetry unless such an order lowers it. All this is at 0 K, for perfectly ordered crystals, without zero-point energy, spin–orbit coupling, a Hubbard U or long-range dispersion forces."}, "structure": {"cell": {"a": 5.26, "b": 3.404, "c": 5.775}, "sites": [["Ni", "4c", 0.0035, 0.25, 0.1946], ["Si", "4c", 0.1854, 0.25, 0.5808]], "relaxed_in": "BLYP", "starting_structure": "a measured one from the Crystallography Open Database", "before_relaxation": {"space_group": "Pnma", "cell": {"a": 5.173, "b": 3.338, "c": 5.605}, "sites": [["Ni", "4c", 0.0078, 0.25, 0.1875], ["Si", "4c", 0.1787, 0.25, 0.5825]]}}, "values": {"volume_Å3_per_atom": 12.93, "density_g_per_cm3": 5.57, "formation_energy_eV_per_atom": -0.31, "band_gap_eV": 0.0, "magnetic_order": "none"}, "measured": ["Measured at an unlisted temperature: a = 5.173 Å, b = 3.338 Å and c = 5.605 Å (Lord et al., Journal of Applied Crystallography, 2015; COD 2300558). The relaxed volume is 6.8% larger. In the measured cell, the relaxed fractional coordinates put every atom within 0.05 Å of its measured place."], "notes_on_the_results": {"notes": ["Relaxed NiSi: space group Pnma, 8 atoms in the primitive cell, 12.93 Å³ per atom, 5.57 g/cm³", "Neighbours: Ni has 6 Si at 2.31 to 2.45 Å and 4 Ni (2 at 2.71 and 2 at 2.82 Å). Si has 6 Ni at 2.31 to 2.45 Å and 2 Si at 2.75 Å.", "Formation energy: −0.310 eV per atom, from ferromagnetic fcc Ni (space group Fm-3m) and Si (space group Fd-3m).", "Magnetism: no moments. No lower state came from starting with parallel spins.", "Band gap (BLYP): none, so it is a metal. Its electrons could fill whole bands, but these overlap the next by at least 1.86 eV. The density of states at the Fermi level, averaged over about 0.1 eV, is 0.30 per eV per atom."]}, "run_times": {"this_calculation": ["BLYP single point, 5 runs (8 atoms): from 5 s (320 k-points, light settings) to 15 s (840 k-points) on 4 vCPUs, summing to 54 s.", "BLYP relaxation, 2 runs (8 atoms, 400 k-points): 8 s (2 steps) and 64 s (8 steps) on 4 vCPUs.", "BLYP relaxation (8 atoms, 840 k-points, 4 steps): 21 s on 16 vCPUs (Intel Xeon).", "BLYP single point with band energies (8 atoms, 432 k-points, bands at 360 k-points): 21 s on 4 vCPUs (Intel Xeon).", "Together these used 15 vCPU-minutes."]}}